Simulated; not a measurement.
{"formula": "Ba3Pt2Ag3", "space_group": "Cmcm", "property": "relaxed structure and formation energy", "method": {"name": "r²SCAN", "program": "our DFT code", "known_error": "On alloys and other crystals with few anions or none in our tests, it missed measured formation enthalpies by 0.05 eV per atom and volumes by 1.5% on average. Its competing phases and elements may have used any of our builds. Put on one zero, their energies agreed within 0.13 meV per atom in nine of ten, but about one magnetic run in fifty ended in another state."}, "notes": ["A learned potential took the relaxation's first steps, and DFT finished it. No distortion of lower symmetry was looked for, except any that an order of spins or orbitals brings, so the crystal may be unstable against one.", "The values with spin–orbit coupling rest on a further run, with no atom moved. All the others leave it out. In our tests on six compounds, our DFT code and VASP differed by 0.01 eV per atom on average in the coupling's effect on the formation energy.", "The hull is built from a list of measured and predicted phases of these elements, in the same method. Most of those were relaxed by a learned potential and then loosely by DFT, which in a few left the potential's cell as it was.", "In our tests the cohesive energies of 22 transition metals missed by 0.4 eV per atom on average, and a compound carries its elements' errors in proportion.", "The states at the Fermi level are averaged over about 0.1 eV.", "A label such as Ba1 counts that element's sites, in the structure's order.", "The formation energy is relative to bcc Ba, fcc Pt and fcc Ag.", "Our list of phases has no other structure of this formula, so none was compared."], "structure": {"cell": {"a": 4.628, "b": 11.869, "c": 17.187}, "sites": [["Ba", "4c", 0, 0.0927, 0.25], ["Ba", "8f", 0, 0.3642, 0.0865], ["Pt", "8f", 0, 0.3372, 0.6181], ["Ag", "4c", 0, 0.7995, 0.25], ["Ag", "8f", 0, 0.0807, 0.056]], "relaxed_in": "r²SCAN", "before_relaxation": {"source": "a calculated one from the Alexandria database", "space_group": "Cmcm", "cell": {"a": 4.683, "b": 11.962, "c": 17.36}, "sites": [["Ba", "4c", 0, 0.0934, 0.25], ["Ba", "8f", 0, 0.3651, 0.0866], ["Pt", "8f", 0, 0.3364, 0.6178], ["Ag", "4c", 0, 0.801, 0.25], ["Ag", "8f", 0, 0.0813, 0.0562]]}}, "values": {"formation_energy_eV_per_atom": -0.508, "energy_above_hull_meV_per_atom": 52, "cohesive_energy_eV_per_atom": 3.77, "band_gap_eV": 0.0, "states_at_fermi_level_per_eV_per_atom": 0.27, "unenhanced_sommerfeld_coefficient_mJ_per_K2_per_mol_of_atoms": 0.65, "density_g_per_cm3": 7.92, "volume_Å3_per_atom": 29.51, "magnetic_order": "none", "formation_energy_with_spin_orbit_eV_per_atom": -0.477, "band_gap_with_spin_orbit_eV": 0.0, "states_at_fermi_level_with_spin_orbit_per_eV_per_atom": 0.27, "dimensions_of_bonding": 3, "is_polar": false, "nearest_neighbours_Å": {"Ag–Ag": 2.72, "Pt–Ag": 2.73, "Ba–Ag": 3.34, "Ba–Pt": 3.34}, "neighbours": {"Ba1": "5 Ag (2 at 3.34, 2 at 3.37 and 1 at 3.48 Å) and 4 Pt at 3.34 Å", "Ba2": "4 Pt (2 at 3.37, 1 at 3.53 and 1 at 3.58 Å) and 7 Ag at 3.41 to 3.72 Å", "Pt": "3 Ag (2 at 2.73 and 1 at 2.79 Å) and 6 Ba at 3.34 to 3.58 Å", "Ag1": "2 Pt at 2.79 Å (109° apart) and 7 Ba (2 at 3.37, 1 at 3.48 and 4 at 3.72 Å)", "Ag2": "1 Ag at 2.72 Å, 2 Pt at 2.73 Å and 6 Ba at 3.34 to 3.50 Å"}, "lowest_mixture_of_other_formulas": [{"formula": "BaPt", "space_group": "P6_3/mmc", "share_of_atoms": 0.5, "formation_energy_eV_per_atom": -0.893, "structure_is_from": "the Materials Project"}, {"formula": "BaAg2", "space_group": "P6/mmm", "share_of_atoms": 0.25, "formation_energy_eV_per_atom": -0.291, "structure_is_from": "the Materials Project"}, {"formula": "BaAg5", "space_group": "P6/mmm", "share_of_atoms": 0.25, "formation_energy_eV_per_atom": -0.164, "structure_is_from": "the Materials Project"}], "energy_above_that_mixture_meV_per_atom": 52}, "notes_on_the_results": {"notes": ["The BaAg₂ in the mixture lies 7 meV per atom below a measured form, which is in space group Imma (COD 2009180).", "No lower state came from starting with parallel spins.", "Its electrons could fill whole bands, but these overlap the next by at least 1.31 eV."]}, "run_times": {"relaxation_and_ground_state": ["The learned potential PET-MAD, first guess at the structure, which DFT may not use (16 atoms): 9 s on 4 vCPUs (AMD EPYC).", "Our DFT code, r²SCAN single point, 2 runs (16 atoms): 33 s (96 k-points, light settings) and 37 s (24 k-points, spin-polarised) on 4 vCPUs (Intel Xeon).", "Our DFT code, r²SCAN single point, 3 runs (16 atoms): from 20 s to 29 s (both of those: 96 k-points, spin-polarised, light settings) on 16 vCPUs (Intel Xeon), summing to 77 s.", "Our DFT code, r²SCAN relaxation (16 atoms, 96 k-points, 5 steps): 22 s on 16 vCPUs (Intel Xeon).", "Our DFT code, r²SCAN single point with band energies (16 atoms, 120 k-points, bands at 112 k-points): 47 s on 16 vCPUs (Intel Xeon).", "Our DFT code, r²SCAN single point with density of states (16 atoms, 54 k-points, 432-point k-mesh for the density of states): 39 s on 16 vCPUs (Intel Xeon).", "Our DFT code, r²SCAN+SOC single point with density of states (16 atoms, 54 k-points, 432-point k-mesh for the density of states): 73 s on 16 vCPUs (Intel Xeon).", "Together these used 74 vCPU-minutes."]}}